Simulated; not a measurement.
{"formula": "C4H14ClErO9", "space_group": "C2/c", "property": "refractive index and optical absorption", "method": {"name": "r²SCAN+rVV10 by independent particles, moved to HSE06's gap, without excitons, local fields, phonons or spin–orbit coupling", "program": "our DFT code"}, "notes": ["The 4f electrons of Er are held in the core, so every transition from or to them is missing, and the real crystal can absorb light below these onsets.", "The onsets share the error of HSE06's gap. In our tests on 19 crystals other than halides to which it gave over 6 eV, HSE06 missed the measured gap, mostly an edge of absorption, by 0.65 eV on average, and was usually too narrow.", "Coordinates of k are in the reciprocal axes of the conventional cell.", "The remaining notes are on the crystal's structure and ground state.", "Er is calculated as trivalent, with its 4f electrons held in the core, so their moment and levels are left out. Its PAW file is pslibrary's, regenerated with an added f projector that was set by agreement with VASP.", "The gap in r²SCAN+rVV10 is usually too narrow, but the 4f levels that are left out, above all Pr's and Tb's, can really lie inside a wide gap, and make the real one narrower still."], "structure": {"cell": {"a": 12.992, "b": 11.396, "c": 7.671, "beta": 109.88}, "sites": [["Er", "4e", 0, 0.0566, 0.25], ["H", "8f", 0.0554, 0.3095, 0.3354], ["H", "8f", 0.0973, 0.4948, 0.4216], ["H", "8f", 0.095, 0.4111, 0.5808], ["H", "8f", 0.1595, 0.1308, 0.5934], ["H", "8f", 0.1711, 0.2905, 0.1001], ["H", "8f", 0.2348, 0.1095, 0.474], ["H", "8f", 0.2303, 0.3193, 0.8201], ["C", "8f", 0.1351, 0.1335, 0.9481], ["C", "8f", 0.2164, 0.2237, 0.0538], ["O", "4e", 0, 0.2592, 0.25], ["O", "8f", 0.0701, 0.0885, 0.0212], ["O", "8f", 0.1319, 0.0967, 0.7915], ["O", "8f", 0.131, 0.4235, 0.4887], ["O", "8f", 0.1603, 0.1322, 0.4661], ["Cl", "4e", 0, 0.6273, 0.25]], "relaxed_in": "r²SCAN+rVV10", "starting_structure": "a measured one from the Crystallography Open Database"}, "values": {"refractive_index_at_long_wavelengths": 1.58, "electronic_permittivity": 2.48, "refractive_index_at_589_nm": 1.59, "refractive_index_at_589_nm_by_polarisation": {"along b": 1.55, "at 39° from a": 1.56, "at 19° from c": 1.65}, "birefringence_at_long_wavelengths": 0.094, "birefringence_at_589_nm": 0.099, "abbe_number": 63, "onset_of_direct_absorption_at_1_per_μm_eV": 7.12, "onset_above_band_gap_eV": 0.17, "onset_of_direct_absorption_at_10_per_μm_eV": 7.41, "direct_absorption_at_589_nm_per_μm": 0, "efficiency_of_an_ideal_solar_cell_0.5_μm_thick_by_direct_absorption_percent": 0.0}, "ground_state": {"method": "r²SCAN+rVV10", "program": "our DFT code", "energy_above_hull_meV_per_atom": 39, "magnetic_order_without_4f_moments": "none"}, "notes_on_the_results": {"notes": ["Every transition is moved up by 1.25 eV, which makes the least direct gap 6.97 eV, as in HSE06. The band gap in HSE06 is 6.95 eV, and without phonons nothing is absorbed between the two.", "The transition across r²SCAN+rVV10's least direct gap, at the zone-boundary point k = (1, 0, 0), is forbidden or nearly so: its Kane energy 2|p|²/m is under 0.01 eV. The first transition at that point whose mean Kane energy is 1 eV or more lies 0.78 eV higher.", "The polarisations' onsets lie close together: their spread, from where one reaches 1 per μm to where all do, is 0.05 eV.", "Up to 14 eV, the mean ε₂, smoothed, has peaks of 1.9 at 7.9 eV, 2.4 at 10.5 eV and 2.6 at 13.0 eV."], "on_the_method": {"known_error": "We have no test with 4f electrons held in the core, and in our tests on 54 other crystals with direct gaps over 1.2 eV, it missed the refractive index measured below the gap by 3% on average."}}, "run_times": {"this_property": ["Our DFT code, HSE06 single point with band energies (58 atoms, 12 k-points, bands at 3 k-points): 2.6 min on 16 vCPUs (AMD EPYC).", "Our DFT code, r²SCAN+rVV10 single point with independent-particle optics, 2 runs (58 atoms, 36 k-points): 31 s (1 k-point for the optics, 108 empty bands) and 4.1 min (152 empty bands) on 16 vCPUs (AMD EPYC).", "Together these used 1.9 vCPU-hours."]}}